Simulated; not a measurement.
{"formula": "Rb2Li2SiO4", "space_group": "P-1", "property": "point defect", "of": {"defect": "Si on Li's site", "site": ["Li", "2i", 0.4287, 0.1857, 0.4387]}, "method": {"name": "r²SCAN supercell at one k-point, searched from several starting structures in PBEsol, corrected for its size, and set against HSE06's band edges", "program": "VASP 6.6.1, with our DFT code for the band edges and the permittivity, and pydefect 0.10.1 for the correction"}, "notes": ["Charges from +3 to +1 were calculated, in a supercell of 72 atoms whose images lie 10.3 Å apart. There, at one mean-value k-point, away from Γ, VASP relaxed twelve defect structures with PBEsol, and then, with r²SCAN, the best at each charge that the defect held. A relaxation stops, often at its first step in the second functional, once it is predicted to gain under 4 meV more in the first or 8 meV in the second, and that gain is counted. One that runs out of steps may have up to 50 meV left. The size correction (after Kumagai and Oba) uses a static permittivity of 7.0 to 9.9 by axis. Of two sites it is on the one that is lowest at a charge of +3, by 0.23 eV in PBEsol. Its other charges were started only there, and on another site its levels may differ.", "The remaining notes are on the crystal's structure and ground state.", "The gap in r²SCAN is typically 20 to 30% too narrow, by our tests."], "caution": "Some of these results are doubtful; see the notes after them.", "values": {"host_band_gap_eV": 5.73, "stable_charges": [3, 1], "further_charges_may_be_stable": true, "transition_levels": [{"charges": "+3/+1", "above_valence_band_eV": 2.48, "below_conduction_band_eV": 3.25}], "formation_energy_with_fermi_level_at_valence_band_top_eV": {"+3": -5.78, "+2": -3.13, "+1": -0.82}, "formation_energy_with_fermi_level_in_mid_gap_eV": 2.04, "growth_for_these_energies": {"favours_the_defect": "most", "chemical_potentials_from_elements_at_0_K_eV": {"Si": -0.15, "Li": -0.84}, "in_equilibrium_with": ["solid RbLi₇Si₂O₈ from the Materials Project", "solid RbSi from the Materials Project", "solid Rb₂SiO₃ from the Materials Project"]}, "opposite_growth": {"chemical_potentials_from_elements_at_0_K_eV": {"Si": -9.46, "Li": -2.42}, "in_equilibrium_with": ["O₂ gas at 1000 K and 1 bar", "solid Rb₃LiSiO₄ (structure by analogy)", "solid Li₂O from the Materials Project"], "adds_to_formation_energy_eV": 7.73}, "capture_of_a_carrier": {"charge_before": 3, "captures": "electron", "zero_phonon_line_eV": 3.08, "relaxation_energy_eV": 2.04, "mean_phonon_energy_meV": 25, "huang_rhys_factor": 81.0, "classical_barrier_to_nonradiative_capture_eV": 0.13, "emission_peak_if_radiative_eV": 1.04, "emission_width_at_300_K_eV": 0.79}}, "structure": {"cell": {"a": 5.458, "b": 5.634, "c": 8.672, "alpha": 83.65, "beta": 74.92, "gamma": 85.94}, "sites": [["Rb", "2i", 0.025, 0.1521, 0.2651], ["Rb", "2i", 0.2911, 0.7256, 0.0205], ["Li", "2i", 0.1971, 0.593, 0.4197], ["Li", "2i", 0.4287, 0.1857, 0.4387], ["Si", "2i", 0.3535, 0.3137, 0.72], ["O", "2i", 0.1398, 0.3581, 0.6128], ["O", "2i", 0.2298, 0.2057, 0.9023], ["O", "2i", 0.4196, 0.8663, 0.3807], ["O", "2i", 0.4994, 0.5598, 0.7191]], "relaxed_in": "r²SCAN", "starting_structure": "a calculated one from the Materials Project"}, "ground_state": {"method": "r²SCAN", "program": "our DFT code", "energy_above_hull_meV_per_atom": 0, "magnetic_order": "none"}, "notes_on_the_results": {"notes": ["Aligned by the mean electrostatic potential, HSE06's valence-band top lies 0.81 eV below r²SCAN's, and its conduction-band bottom 0.14 eV above r²SCAN's, whose gap is 4.78 eV with the supercell's settings. Unless it is said below, a deep level stays put while those edges move, so its depth changes by that edge's shift.", "The level (+3/+1) takes more than one electron at once (negative U), and there the charge +2 lies 0.17 eV higher. It isn't known whether the defect can turn negative.", "At a charge of +3, it has 4 O at 1.61 to 1.68 Å, where Li had 4 O at 1.86 to 2.14 Å. At a charge of +1, it has 3 O at 1.72 to 1.75 Å, where Li had 4 O at 1.86 to 2.14 Å (of which 1 O is now 2.69 Å away), and lies 0.4 Å off the site.", "At a charge of +3 the defect can capture an electron from the conduction-band bottom, which frees 3.08 eV. The atoms then move, by 4.9 amu^½ Å in mass-weighted distance, and give 2.04 eV to phonons, so the emission peaks at 1.04 eV. Of that relaxation, 0.57 eV is the correction for the cell's size, mostly for the ions' polarisation beyond it. The motion and its forces are only those within the cell. By the forces that set off that motion, the phonons' mean energy is 25 meV, and so the Huang–Rhys factor is 81. That makes the band 0.53 eV wide at half its height in the cold, and 0.79 eV at 300 K. The two states' parabolas cross 0.13 eV up, which is the classical barrier to capture without light. Any error in HSE06's gap passes into these energies. This capture is at the level (+3/+2), 2.65 eV above the valence-band top and 3.08 eV below the conduction-band bottom. That isn't among the levels above, since the state at a charge of +2 misses being stable by 0.17 eV where it comes nearest. In that state, with one unpaired electron and 56% of the atoms' spin on one Si and one O, it has 4 O at 1.67 to 1.94 Å, where Li had 4 O at 1.86 to 2.14 Å, and lies 0.3 Å off the site. Stiff modes rule the phonons' mean energy, so the Huang–Rhys factor is a lower bound. In our tests in GaN, this method's emission peaks were 0.15 to 0.9 eV too low.", "These further numbers aren't settled. With a calculated band mass of 0.47 free-electron masses, a hydrogen-like model would bind the electron at a charge of 0 by roughly 0.098 eV.", "No charge more negative than +1 was calculated. The defect may rearrange again to take more carriers, so which of those are stable isn't known.", "These numbers aren't settled, and are only for information. With the Fermi level at the valence-band top, the formation energy came out at 4.81 eV or less at a charge of 0. A bound isn't a run's energy, but that of the next charge with a weakly bound carrier added.", "O₂ is taken as no richer than at 1000 K and 1 bar, and all else is at 0 K. With the Fermi level less than 1.93 eV above the valence-band top its energy is below zero, so it would form until it had pushed the Fermi level back.", "The size correction reaches 2.8 eV, so the energy at a charge of +3 is less sure. Only the nearest neighbours are listed, so longer bonds may be left out. HSE06 often makes so wide a gap too narrow, by a few tenths of an eV or, in the widest, by over 2 eV, so levels may lie further from one edge or both than is given, and one just inside the true gap may be missed. The edges' error also passes into the formation energies of charged states, and of those with a shallow or localised carrier."], "on_the_method": {"known_error": "This sort of defect wasn't checked systematically, but donors' levels deeper than 0.1 eV were 0.4 eV from measured ones on average, and anion vacancies' 0.6 eV; formation energies were 0.5 eV off for Schottky and Frenkel pairs, nearly all in halides, and a like calculation of neutral oxygen vacancies was 0.8 eV off."}}, "run_times": {"this_property": ["Our DFT code, r²SCAN single point (18 atoms, 36 k-points): 9 s on 4 vCPUs (Intel Xeon).", "Our DFT code, HSE06 single point with band energies (18 atoms, 24 k-points, bands at 1 k-point): 49 s on 16 vCPUs (AMD EPYC).", "Our DFT code, r²SCAN single point with band energies (18 atoms, 84 k-points, bands at 4 k-points): 8 s on 16 vCPUs (Intel Xeon).", "Our DFT code, r²SCAN DFPT Γ-point phonons, permittivity and Born charges with their ground state (18 atoms, 36 k-points, further k-points of its own for the field's response): 1.7 min on 4 vCPUs (Intel Xeon 6975P-C).", "pydefect, finite-size charge corrections, 17 runs: 2 to 3 s each on 4 vCPUs, summing to 42 s.", "Its runs, timed or not, include those on the perfect crystal, and any on an element, but not those behind its hull of competing phases."]}}